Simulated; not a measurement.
{"formula": "IrTe2Cl", "space_group": "R3m", "property": "band gap", "method": {"name": "HSE06, without phonons or spin–orbit coupling, but for the values that name the coupling", "program": "dft", "known_error": "We have no test on such crystals, and in our tests on nine compounds of Pd, Pt or Ir without moments, none an oxide, fluoride or chloride, HSE06 missed the measured gap by 0.3 eV on average, either way."}, "notes": ["In our tests on eight semiconductors of Ru or Ir, HSE06's gaps were 0.3 eV wider than measured on average, and r²SCAN's were the nearer in six.", "HSE06's band edges were sought on its k-mesh, at points where the ground state's bands lie at or near their edges, and where its own levels pointed to a narrower gap. So a place that symmetry doesn't fix is usually taken from those bands, and is only rough.", "The change that spin–orbit coupling makes to the gap is from HSE06 made self-consistent with it.", "Coordinates of k are in the reciprocal axes of the conventional cell."], "caution": "The crystal's structure or ground state is in some doubt; see the notes after the results.", "structure": {"cell": {"a": 4.051, "c": 23.556}, "sites": [["Ir", "3a", 0, 0, 0], ["Te", "3a", 0, 0, 0.2722], ["Te", "3a", 0, 0, 0.7119], ["Cl", "3a", 0, 0, 0.8139]], "relaxed_in": "r²SCAN+rVV10", "starting_structure": "a calculated one from the Alexandria database"}, "values": {"band_gap_eV": 1.06, "gap_type": "indirect", "valence_top_at": "zone-boundary point k = (0, 0, 1.5)", "conduction_bottom_at": "near k = (0.32, 0.32, 0)", "least_direct_gap_eV": 1.68, "least_direct_gap_at": "zone-boundary point k = (0, 0, 1.5)", "band_gap_with_spin_orbit_eV": 0.54, "least_direct_gap_with_spin_orbit_eV": 1.26}, "ground_state": {"method": "r²SCAN+rVV10", "program": "dft", "energy_above_hull_meV_per_atom": 150, "band_gap_eV": 0.69, "band_gap_with_spin_orbit_eV": 0.23, "magnetic_order": "none"}, "notes_on_the_results": {"notes": ["The remaining notes are on the crystal's structure and ground state.", "The crystal's relaxation moved far from the starting structure.", "The crystal's relaxation began in space group Cm with 4 atoms in the primitive cell, and ended within 0.03 Å of the higher symmetry of space group R3m.", "The crystal lies 150 meV per atom above another structure of this formula, one from our own calculations in space group Pca2_1."]}, "run_times": {"this_property": ["HSE06 single point with band energies, 2 runs (4 atoms): 14 s (32 k-points, bands at 3 k-points) and 27 s (144 k-points, bands at 9 k-points) on 16 vCPUs (Intel Xeon).", "HSE06 single point (4 atoms, 144 k-points): 16 s on 16 vCPUs (Intel Xeon).", "HSE06+SOC single point with band energies (4 atoms, 32 k-points, bands at 3 k-points): 80 s on 16 vCPUs (Intel Xeon).", "Together these used 37 vCPU-minutes."]}}